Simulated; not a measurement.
{"formula": "Zn2Sn2As3P", "space_group": "C2", "property": "point defect", "of": {"defect": "As vacancy", "site": ["As", "2a", 0, 0.7662, 0]}, "method": {"name": "r²SCAN+rVV10 supercell at one k-point, searched from several starting structures in PBEsol, corrected for its size, and set against HSE06's band edges", "program": "VASP 6.6.1, with our DFT code for the band edges and the permittivity, and pydefect 0.10.1 for the correction", "known_error": "Seven anion vacancies' levels were 0.6 eV from measured ones on average; formation energies were 0.5 eV off for Schottky and Frenkel pairs, nearly all in halides, and a like calculation of neutral oxygen vacancies was 0.8 eV off."}, "notes": ["Charges from +3 to −1 were calculated, in a supercell of 48 atoms whose images lie 10.8 Å apart. There, at one mean-value k-point, away from Γ, VASP relaxed 13 defect structures with PBEsol, and then, with r²SCAN+rVV10, the best at each charge that the defect held. A relaxation stops, often at its first step in the second functional, once it is predicted to gain under 4 meV more in the first or 8 meV in the second, and that gain is counted. One that runs out of steps may have up to 50 meV left. The size correction (after Kumagai and Oba) uses a static permittivity of 14.5 to 15.1 by axis. Of two sites it is on the one that is lowest at a charge of +3, by 0.02 eV in PBEsol. Its other charges were started only there, and on another site its levels may differ."], "caution": "Some of these results are doubtful; see the notes after them.", "structure": {"cell": {"a": 12.968, "b": 5.792, "c": 5.775, "beta": 116.44}, "sites": [["Zn", "4c", 0.1206, 0, 0.8604], ["Sn", "4c", 0.1244, 0.4877, 0.3776], ["As", "2a", 0, 0.7662, 0], ["As", "4c", 0.2499, 0.7416, 0.7769], ["P", "2b", 0, 0.2252, 0.5]], "relaxed_in": "r²SCAN+rVV10", "starting_structure": "a calculated one from the Open Quantum Materials Database"}, "values": {"host_band_gap_eV": 0.97, "stable_charges": [1, 0, -1], "further_charges_may_be_stable": true, "transition_levels": [{"charges": "+1/0", "above_valence_band_eV": null, "below_conduction_band_eV": null}, {"charges": "0/-1", "above_valence_band_eV": 0.7, "below_conduction_band_eV": 0.27}], "formation_energy_with_fermi_level_at_valence_band_top_eV": {"+1": null, "0": 1.48, "-1": 2.17}, "formation_energy_with_fermi_level_in_mid_gap_eV": 1.48, "growth_for_these_energies": {"favours_the_defect": "most", "chemical_potentials_from_elements_at_0_K_eV": {"As": -0.44}, "in_equilibrium_with": ["elemental Sn", "solid ZnSnAs₂ from the Materials Project", "solid Zn₃P₂ from the Materials Project"]}, "opposite_growth": {"chemical_potentials_from_elements_at_0_K_eV": {"As": -0.05}, "in_equilibrium_with": ["solid ZnSnAs₂ from the Materials Project", "solid SnAs from the Materials Project", "solid ZnP₂ from the Materials Project"], "adds_to_formation_energy_eV": 0.39}, "unpaired_electrons": {"+1": 0, "0": 1, "-1": 0}}, "ground_state": {"method": "r²SCAN+rVV10", "program": "our DFT code", "energy_above_hull_meV_per_atom": 2, "magnetic_order": "none"}, "notes_on_the_results": {"notes": ["Aligned by the mean electrostatic potential, HSE06's valence-band top lies 0.19 eV below r²SCAN+rVV10's, and its conduction-band bottom 0.21 eV above r²SCAN+rVV10's, whose gap is 0.57 eV with the supercell's settings. These values leave out spin–orbit coupling, which narrows the ground state's gap by 0.07 eV. Unless it is said below, a deep level stays put while those edges move, so its depth changes by that edge's shift.", "It isn't clear whether one of its orbitals shifts with a band edge from r²SCAN to HSE06, which leaves its donor level (between 0.53 and 0.90 eV below the conduction-band bottom) unsettled.", "At a charge of +1, its 2 nearest Zn (at first 2.46 Å away) move about 0.4 Å outwards, and its 2 nearest Sn (at first 2.61 Å away) move about 0.4 Å inwards. At a charge of 0, with one unpaired electron and 58% of the atoms' spin on two Sn and two As, its 2 nearest Zn (at first 2.46 Å away) move about 0.4 Å outwards, and its 2 nearest Sn (at first 2.61 Å away) move about 0.4 Å inwards. At a charge of −1, its 2 nearest Zn (at first 2.46 Å away) move about 0.35 Å outwards, and its 2 nearest Sn (at first 2.61 Å away) move about 0.45 Å inwards.", "These energies put the crystal 2 meV per atom above its competing phases of other formulas, which is within the functional's error, so it is taken as level with them, which narrows the chemical potentials' range or fixes them.", "At a charge of +1 the defect can capture an electron from the conduction-band bottom, which frees 0.53 eV. Its luminescence isn't settled, since its level (+1/0) turns on whether one of its orbitals moves with a band edge, which is in doubt, so these numbers are only for information. The atoms then move, by 2.5 amu^½ Å in mass-weighted distance, and give 0.11 eV to phonons, so the emission peaks at 0.42 eV. By the forces that set off that motion, the phonons' mean energy is 22 meV, and so the Huang–Rhys factor is 4.9. That makes the band 0.11 eV wide at half its height in the cold, and 0.18 eV at 300 K. The two states' parabolas cross 0.40 eV up, which is the classical barrier to capture without light. Any error in HSE06's gap passes into these energies.", "A separate search, for the crystal's doping limits, found this defect lower, with a formation energy at the valence-band top of 1.99 eV at a charge of −1, though perhaps on another site. So a stable charge or a level may be missing or wrong here.", "These numbers aren't settled, and are only for information. With the Fermi level at the valence-band top, the formation energy came out at 1.03 eV at a charge of +1. Counted from the valence-band top, the runs put the level (+1/0) at 0.44 eV.", "The remaining notes are on the crystal's structure and ground state.", "At its size, the gap in r²SCAN+rVV10 is typically 20 to 40% too narrow, by our tests, and can be under half the real one."]}, "run_times": {"this_property": ["Our DFT code, r²SCAN single point, 2 runs (8 atoms): 11 s (48 k-points) and 22 s (200 k-points) on 4 vCPUs (AMD EPYC).", "Our DFT code, r²SCAN single point with band energies (8 atoms, 135 k-points, bands at 172 k-points): 15 s on 16 vCPUs (AMD EPYC).", "Our DFT code, r²SCAN single point with band energies, 2 runs (8 atoms): 12 s (5×5×5 k-mesh, bands at 4 k-points) and 19 s (135 k-points, bands at 5 k-points) on 4 vCPUs (AMD EPYC).", "Our DFT code, HSE06 single point with band energies (8 atoms, 75 k-points, bands at 3 k-points): 1.9 min on 16 vCPUs (AMD EPYC).", "Our DFT code, r²SCAN DFPT Γ-point phonons, permittivity and Born charges with their ground state (8 atoms, 200 k-points, further k-points of its own for the field's response): 3.7 min on 16 vCPUs (AMD EPYC).", "pydefect, finite-size charge corrections, 13 runs: 2 to 3 s each on 4 vCPUs (AMD EPYC), summing to 33 s.", "Its runs, timed or not, include those on the perfect crystal, and any on an element, but not those behind its hull of competing phases."]}}